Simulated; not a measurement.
{"formula": "Ge4TeSe3", "space_group": "Pmn2_1", "property": "Bader charges", "method": {"name": "r²SCAN+rVV10, with Bader's analysis of the density", "program": "our DFT code", "known_error": "In our tests on over 100 crystals, our DFT code's and VASP's mean charges of an element differed by 0.01 e in the median, and by about 0.3 e at most, in perchlorates, where our DFT code's match a calculation with all the electrons."}, "notes": ["Sites are numbered by element in the order of the structure's list, and are given only where an element's atoms differ by 0.05 e or more.", "A Bader charge is not an oxidation state: in a salt it's usually smaller, and in an alloy it also counts how the atoms share the space.", "Our own script averages the atoms' charges, and gives any maximum of the density on a bond between two like atoms of a non-metal or metalloid to those atoms.", "The values leave out spin–orbit coupling.", "The remaining notes are on the crystal's structure and ground state.", "Without spin–orbit coupling, a narrow gap in r²SCAN+rVV10 of a compound of Sb, Te, Hg or Tl can be too wide as well as too narrow."], "values": {"mean_charges_e": {"Ge": 0.62, "Te": -0.41, "Se": -0.69}, "charges_of_unlike_sites_e": {"Ge1": 0.59, "Ge2": 0.59, "Ge3": 0.64}, "mean_basin_volumes_Å3": {"Ge": 19.5, "Te": 31.9, "Se": 27.9}}, "structure": {"cell": {"a": 11.43, "b": 5.817, "c": 5.823}, "sites": [["Ge", "2a", 0, 0.2087, 0], ["Ge", "2a", 0, 0.7597, 0.4687], ["Ge", "4b", 0.2452, 0.712, 0.9689], ["Te", "2a", 0, 0.2449, 0.5223], ["Se", "2a", 0, 0.7632, 0.0276], ["Se", "4b", 0.2495, 0.2698, 0.0242]], "relaxed_in": "r²SCAN+rVV10", "starting_structure": "a calculated one from the Alexandria database"}, "ground_state": {"method": "r²SCAN+rVV10", "program": "our DFT code", "energy_above_hull_meV_per_atom": 69, "magnetic_order": "none"}, "run_times": {"this_property": ["Our DFT code, r²SCAN+rVV10 single point with Bader charges (16 atoms, 100 k-points): 46 s on 4 vCPUs (AMD EPYC)."]}}